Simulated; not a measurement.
{"material": "amorphous Ti₀.₆Ge₀.₄O₂ on GaN", "family": "amorphous insulators on GaN and silicon carbide", "design": {"channel": "GaN", "host": "Ti", "guest": "Ge", "share": 0.4, "nitrogen": 0}, "what": "one periodic stack of amorphous Ti₀.₆Ge₀.₄O₂ and GaN(0001), with two interfaces", "formula": "Ga120Ti23Ge15H18N120O85", "method": "Quenched from the melt with the learned potential PET-MAD, and partly relaxed in r²SCAN with the channel's inner planes held. The barriers use this stack's line-up, HSE06 edges for the channel, and dielectric-dependent PBE0 edges for the vibrating glass. The channel is two mirrored halves, whose backs are capped with hydrogen and face each other across a gap.", "check_against_measurements": {"summary": "Barriers for holes were compared with 18 photoemission values from three groups, mostly of simple oxides on GaN. A change of insulator within one group's values was 0.63 eV off, against 1.03 eV for predicting no change, but among the metal oxides alone it was hardly better than predicting no change. Barriers for electrons failed the same check (1.6 eV off, no better than no change), and oxynitrides, the interface's own dipole and the other properties are unchecked.", "properties": {"barrier for holes": {"bar": "missed, with an error in a change of 0.63 eV, where 0.5 was allowed and predicting no change gives 1.03", "least_change_taken_as_resolved": "0.65 eV"}}, "failed": {"barrier for electrons": "an error in a change of 1.63 eV, against a bar of 0.50 and 1.60 for predicting no change"}}, "known_limit": "Against 12 measured cases on GaN and SiC, ten of this method's conduction edges were within about 0.8 eV, as often high as low. MgO's was about 3 eV too low, and that of an oxide of Al and Ti 1.5 eV too high. So a change in the barrier for electrons between insulators was no better than predicting none.", "caveats": ["By our own rule, a cell is partly crystallised if its cations' strongest Bragg peak is over half a perfect crystal's. Glassy ones have 0.15 to 0.4 of it, and some lie between.", "The hybrid's gaps of these glasses can miss those of real films by about 2 eV either way. Silica's is 9.9 eV against a measured 8.9 (Afanas'ev and Stesmans, 2000), and MgO's barriers on GaN are 2.3 eV for holes and 0.1 for electrons, against a measured 1.2 and 2.8 (Supardan and colleagues, 2019)."], "against_photoemission": "This very pair wasn't compared. In the check's TiO₂ on GaN, the insulator's conduction edge over the channel's valence edge is 0.53 eV above one group's measured value, and the barrier for holes is 0.34 eV above one group's measured value. This design may miss by another amount.", "quench_ps": 13.8, "partly_crystallised": false, "strongest_bragg_peak_of_the_cations": 0.193, "barriers_ev": {"electrons": 0.987, "holes": 1.783}, "r2scan_gap_at_one_k_point_ev": 1.829, "largest_force_left_ev_angstrom": 0.12, "structure_from_learned_potential": {"lattice_angstrom": [[9.567, 5.524, 0.0], [-9.567, 5.524, 0.0], [0.0, 0.0, 46.417]], "sites_fractional": [["Ga", 0.9979, 0.4987, 0.6044], ["Ga", 0.1615, 0.8304, 0.6042], ["Ga", 0.0019, 0.0006, 0.6035], ["Ga", 0.1741, 0.3394, 0.6058], ["Ga", 0.3299, 0.6684, 0.606], ["Ga", 0.3355, 0.1707, 0.6072], ["Ga", 0.5038, 0.5037, 0.605], ["Ga", 0.6666, 0.8321, 0.6034], ["Ga", 0.4993, 0.0007, 0.6052], ["Ga", 0.6669, 0.3344, 0.6041], ["Ga", 0.8358, 0.6679, 0.6019], ["Ga", 0.8354, 0.1647, 0.6058], ["N", 0.164, 0.6643, 0.5902], ["N", 0.3312, 0.0015, 0.592], ["N", 0.1708, 0.1706, 0.5918], ["N", 0.3384, 0.5071, 0.591], ["N", 0.4983, 0.8341, 0.5915], ["N", 0.4997, 0.3343, 0.5909], ["N", 0.6672, 0.667, 0.5897], ["N", 0.8338, 0.0003, 0.5897], ["N", 0.6686, 0.167, 0.5916], ["N", 0.8334, 0.4972, 0.5898], ["N", 0.0003, 0.8348, 0.5893], ["N", 0.003, 0.3328, 0.5921], ["Ga", 0.1665, 0.6662, 0.5487], ["Ga", 0.333, 0.0007, 0.5494], ["Ga", 0.168, 0.1676, 0.5493], ["Ga", 0.3343, 0.5014, 0.5491], ["Ga", 0.4994, 0.8332, 0.5491], ["Ga", 0.4995, 0.3333, 0.549], ["Ga", 0.6661, 0.6664, 0.5482], ["Ga", 0.8334, 0.0002, 0.5484], ["Ga", 0.6673, 0.1666, 0.5492], ["Ga", 0.8334, 0.4991, 0.5482], ["Ga", 0.0003, 0.8338, 0.548], ["Ga", 0.0005, 0.3329, 0.5494], ["N", 0.0, 0.5, 0.5347], ["N", 0.1667, 0.8333, 0.5347], ["N", 0.0, 0.0, 0.5347], ["N", 0.1667, 0.3333, 0.5347], ["N", 0.3333, 0.6667, 0.5347], ["N", 0.3333, 0.1667, 0.5347], ["N", 0.5, 0.5, 0.5347], ["N", 0.6667, 0.8333, 0.5347], ["N", 0.5, 0.0, 0.5347], ["N", 0.6667, 0.3333, 0.5347], ["N", 0.8333, 0.6667, 0.5347], ["N", 0.8333, 0.1667, 0.5347], ["Ga", 0.0, 0.5, 0.4926], ["Ga", 0.1667, 0.8333, 0.4926], ["Ga", 0.0, 0.0, 0.4926], ["Ga", 0.1667, 0.3333, 0.4926], ["Ga", 0.3333, 0.6667, 0.4926], ["Ga", 0.3333, 0.1667, 0.4926], ["Ga", 0.5, 0.5, 0.4926], ["Ga", 0.6667, 0.8333, 0.4926], ["Ga", 0.5, 0.0, 0.4926], ["Ga", 0.6667, 0.3333, 0.4926], ["Ga", 0.8333, 0.6667, 0.4926], ["Ga", 0.8333, 0.1667, 0.4926], ["N", 0.1667, 0.6667, 0.4788], ["N", 0.3333, 1.0, 0.4788], ["N", 0.1667, 0.1667, 0.4788], ["N", 0.3333, 0.5, 0.4788], ["N", 0.5, 0.8333, 0.4788], ["N", 0.5, 0.3333, 0.4788], ["N", 0.6667, 0.6667, 0.4788], ["N", 0.8333, 1.0, 0.4788], ["N", 0.6667, 0.1667, 0.4788], ["N", 0.8333, 0.5, 0.4788], ["N", 0.0, 0.8333, 0.4788], ["N", 1.0, 0.3333, 0.4788], ["Ga", 0.1667, 0.6667, 0.4366], ["Ga", 0.3333, 1.0, 0.4366], ["Ga", 0.1667, 0.1667, 0.4366], ["Ga", 0.3333, 0.5, 0.4366], ["Ga", 0.5, 0.8333, 0.4366], ["Ga", 0.5, 0.3333, 0.4366], ["Ga", 0.6667, 0.6667, 0.4366], ["Ga", 0.8333, 1.0, 0.4366], ["Ga", 0.6667, 0.1667, 0.4366], ["Ga", 0.8333, 0.5, 0.4366], ["Ga", 0.0, 0.8333, 0.4366], ["Ga", 1.0, 0.3333, 0.4366], ["N", 0.0, 0.5, 0.4228], ["N", 0.1667, 0.8333, 0.4228], ["N", 0.0, 0.0, 0.4228], ["N", 0.1667, 0.3333, 0.4228], ["N", 0.3333, 0.6667, 0.4228], ["N", 0.3333, 0.1667, 0.4228], ["N", 0.5, 0.5, 0.4228], ["N", 0.6667, 0.8333, 0.4228], ["N", 0.5, 0.0, 0.4228], ["N", 0.6667, 0.3333, 0.4228], ["N", 0.8333, 0.6667, 0.4228], ["N", 0.8333, 0.1667, 0.4228], ["Ga", 0.0, 0.5, 0.3807], ["Ga", 0.1667, 0.8333, 0.3807], ["Ga", 0.0, 0.0, 0.3807], ["Ga", 0.1667, 0.3333, 0.3807], ["Ga", 0.3333, 0.6667, 0.3807], ["Ga", 0.3333, 0.1667, 0.3807], ["Ga", 0.5, 0.5, 0.3807], ["Ga", 0.6667, 0.8333, 0.3807], ["Ga", 0.5, 0.0, 0.3807], ["Ga", 0.6667, 0.3333, 0.3807], ["Ga", 0.8333, 0.6667, 0.3807], ["Ga", 0.8333, 0.1667, 0.3807], ["N", 0.1667, 0.6667, 0.3669], ["N", 0.3333, 1.0, 0.3669], ["N", 0.1667, 0.1667, 0.3669], ["N", 0.3333, 0.5, 0.3669], ["N", 0.5, 0.8333, 0.3669], ["N", 0.5, 0.3333, 0.3669], ["N", 0.6667, 0.6667, 0.3669], ["N", 0.8333, 1.0, 0.3669], ["N", 0.6667, 0.1667, 0.3669], ["N", 0.8333, 0.5, 0.3669], ["N", 0.0, 0.8333, 0.3669], ["N", 1.0, 0.3333, 0.3669], ["H", 0.3333, 1.0, 0.3449], ["H", 0.1667, 0.1667, 0.3449], ["H", 0.3333, 0.5, 0.3449], ["H", 0.5, 0.8333, 0.3449], ["H", 0.6667, 0.6667, 0.3449], ["H", 0.6667, 0.1667, 0.3449], ["H", 0.8333, 0.5, 0.3449], ["H", 0.0, 0.8333, 0.3449], ["H", 1.0, 0.3333, 0.3449], ["Ga", 0.0017, 0.503, 0.0025], ["Ga", 0.166, 0.834, 0.9984], ["Ga", 0.0023, 0.0046, 0.9984], ["Ga", 0.1696, 0.3376, 0.9992], ["Ga", 0.3315, 0.6657, 0.0014], ["Ga", 0.3327, 0.1731, 0.0022], ["Ga", 0.4987, 0.5043, 0.0016], ["Ga", 0.6657, 0.8374, 0.0005], ["Ga", 0.4949, 0.0062, 0.9971], ["Ga", 0.6707, 0.3381, 0.0028], ["Ga", 0.8292, 0.6695, 0.0001], ["Ga", 0.8342, 0.1682, 0.0014], ["N", 0.1658, 0.6709, 0.0146], ["N", 0.3291, 0.002, 0.013], ["N", 0.1656, 0.1703, 0.0141], ["N", 0.3327, 0.5011, 0.0152], ["N", 0.4966, 0.84, 0.0122], ["N", 0.5041, 0.3393, 0.0148], ["N", 0.6643, 0.6704, 0.0152], ["N", 0.8353, 0.0022, 0.0135], ["N", 0.6635, 0.1658, 0.0138], ["N", 0.8352, 0.505, 0.0145], ["N", 0.0006, 0.8359, 0.0122], ["N", 0.0031, 0.3362, 0.0141], ["Ga", 0.1667, 0.6678, 0.0563], ["Ga", 0.3328, 0.9995, 0.0555], ["Ga", 0.1659, 0.1671, 0.0559], ["Ga", 0.3329, 0.4996, 0.0565], ["Ga", 0.4997, 0.8347, 0.0552], ["Ga", 0.5007, 0.3346, 0.0566], ["Ga", 0.6664, 0.6671, 0.0564], ["Ga", 0.8341, 0.9999, 0.0557], ["Ga", 0.6656, 0.1655, 0.056], ["Ga", 0.8338, 0.5012, 0.0565], ["Ga", 0.0006, 0.834, 0.055], ["Ga", 0.0012, 0.3336, 0.0561], ["N", 0.0, 0.5, 0.0697], ["N", 0.1667, 0.8333, 0.0697], ["N", 0.0, 0.0, 0.0697], ["N", 0.1667, 0.3333, 0.0697], ["N", 0.3333, 0.6667, 0.0697], ["N", 0.3333, 0.1667, 0.0697], ["N", 0.5, 0.5, 0.0697], ["N", 0.6667, 0.8333, 0.0697], ["N", 0.5, 0.0, 0.0697], ["N", 0.6667, 0.3333, 0.0697], ["N", 0.8333, 0.6667, 0.0697], ["N", 0.8333, 0.1667, 0.0697], ["Ga", 0.0, 0.5, 0.1119], ["Ga", 0.1667, 0.8333, 0.1119], ["Ga", 0.0, 0.0, 0.1119], ["Ga", 0.1667, 0.3333, 0.1119], ["Ga", 0.3333, 0.6667, 0.1119], ["Ga", 0.3333, 0.1667, 0.1119], ["Ga", 0.5, 0.5, 0.1119], ["Ga", 0.6667, 0.8333, 0.1119], ["Ga", 0.5, 0.0, 0.1119], ["Ga", 0.6667, 0.3333, 0.1119], ["Ga", 0.8333, 0.6667, 0.1119], ["Ga", 0.8333, 0.1667, 0.1119], ["N", 0.1667, 0.6667, 0.1257], ["N", 0.3333, 1.0, 0.1257], ["N", 0.1667, 0.1667, 0.1257], ["N", 0.3333, 0.5, 0.1257], ["N", 0.5, 0.8333, 0.1257], ["N", 0.5, 0.3333, 0.1257], ["N", 0.6667, 0.6667, 0.1257], ["N", 0.8333, 1.0, 0.1257], ["N", 0.6667, 0.1667, 0.1257], ["N", 0.8333, 0.5, 0.1257], ["N", 0.0, 0.8333, 0.1257], ["N", 1.0, 0.3333, 0.1257], ["Ga", 0.1667, 0.6667, 0.1679], ["Ga", 0.3333, 1.0, 0.1679], ["Ga", 0.1667, 0.1667, 0.1679], ["Ga", 0.3333, 0.5, 0.1679], ["Ga", 0.5, 0.8333, 0.1679], ["Ga", 0.5, 0.3333, 0.1679], ["Ga", 0.6667, 0.6667, 0.1679], ["Ga", 0.8333, 1.0, 0.1679], ["Ga", 0.6667, 0.1667, 0.1679], ["Ga", 0.8333, 0.5, 0.1679], ["Ga", 0.0, 0.8333, 0.1679], ["Ga", 1.0, 0.3333, 0.1679], ["N", 0.0, 0.5, 0.1816], ["N", 0.1667, 0.8333, 0.1816], ["N", 0.0, 0.0, 0.1816], ["N", 0.1667, 0.3333, 0.1816], ["N", 0.3333, 0.6667, 0.1816], ["N", 0.3333, 0.1667, 0.1816], ["N", 0.5, 0.5, 0.1816], ["N", 0.6667, 0.8333, 0.1816], ["N", 0.5, 0.0, 0.1816], ["N", 0.6667, 0.3333, 0.1816], ["N", 0.8333, 0.6667, 0.1816], ["N", 0.8333, 0.1667, 0.1816], ["Ga", 0.0, 0.5, 0.2238], ["Ga", 0.1667, 0.8333, 0.2238], ["Ga", 0.0, 0.0, 0.2238], ["Ga", 0.1667, 0.3333, 0.2238], ["Ga", 0.3333, 0.6667, 0.2238], ["Ga", 0.3333, 0.1667, 0.2238], ["Ga", 0.5, 0.5, 0.2238], ["Ga", 0.6667, 0.8333, 0.2238], ["Ga", 0.5, 0.0, 0.2238], ["Ga", 0.6667, 0.3333, 0.2238], ["Ga", 0.8333, 0.6667, 0.2238], ["Ga", 0.8333, 0.1667, 0.2238], ["N", 0.1667, 0.6667, 0.2376], ["N", 0.3333, 1.0, 0.2376], ["N", 0.1667, 0.1667, 0.2376], ["N", 0.3333, 0.5, 0.2376], ["N", 0.5, 0.8333, 0.2376], ["N", 0.5, 0.3333, 0.2376], ["N", 0.6667, 0.6667, 0.2376], ["N", 0.8333, 1.0, 0.2376], ["N", 0.6667, 0.1667, 0.2376], ["N", 0.8333, 0.5, 0.2376], ["N", 0.0, 0.8333, 0.2376], ["N", 1.0, 0.3333, 0.2376], ["H", 0.3333, 1.0, 0.2596], ["H", 0.1667, 0.1667, 0.2596], ["H", 0.3333, 0.5, 0.2596], ["H", 0.5, 0.8333, 0.2596], ["H", 0.6667, 0.6667, 0.2596], ["H", 0.6667, 0.1667, 0.2596], ["H", 0.8333, 0.5, 0.2596], ["H", 0.0, 0.8333, 0.2596], ["H", 1.0, 0.3333, 0.2596], ["O", 0.3702, 0.2245, 0.9636], ["O", 0.5859, 0.9002, 0.8858], ["O", 0.6633, 0.4423, 0.8165], ["Ti", 0.2633, 0.2325, 0.8276], ["Ge", 0.9914, 0.2639, 0.843], ["Ti", 0.5041, 0.2209, 0.944], ["O", 0.0768, 0.7192, 0.7494], ["O", 0.3961, 0.256, 0.8026], ["Ti", 0.907, 0.6919, 0.7653], ["O", 0.5211, 0.1296, 0.6944], ["O", 0.0936, 0.3888, 0.8697], ["O", 0.0894, 0.5877, 0.9049], ["Ge", 0.4629, 0.9614, 0.6793], ["Ge", 0.3955, 0.1743, 0.7694], ["O", 0.0368, 0.8418, 0.8502], ["O", 0.195, 0.2665, 0.6948], ["O", 0.7555, 0.5779, 0.7448], ["Ti", 0.1772, 0.4236, 0.7897], ["O", 0.9276, 0.8607, 0.745], ["O", 0.1785, 0.8059, 0.9579], ["O", 0.642, 0.6621, 0.9114], ["O", 0.9142, 0.0247, 0.9033], ["O", 0.9472, 0.3125, 0.6955], ["O", 0.2271, 0.0769, 0.7552], ["Ti", 0.6887, 0.3171, 0.8368], ["O", 0.0052, 0.4985, 0.6445], ["O", 0.845, 0.3204, 0.9112], ["Ge", 0.6574, 0.6778, 0.9482], ["Ge", 0.5114, 0.2311, 0.6657], ["Ge", 0.4735, 0.7174, 0.7113], ["O", 0.6808, 0.8369, 0.6429], ["O", 0.818, 0.6325, 0.6403], ["O", 0.1793, 0.2662, 0.7807], ["Ti", 0.3331, 0.4029, 0.9337], ["O", 0.9859, 0.4947, 0.9614], ["O", 0.2379, 0.2286, 0.9116], ["Ti", 0.9657, 0.9378, 0.8255], ["Ti", 0.8758, 0.3776, 0.7786], ["Ge", 0.4512, 0.6932, 0.8159], ["O", 0.864, 0.9904, 0.6927], ["O", 0.7108, 0.6322, 0.8582], ["O", 0.0335, 0.029, 0.9595], ["Ti", 0.488, 0.0031, 0.8109], ["O", 0.5523, 0.6174, 0.8095], ["Ge", 0.1909, 0.7178, 0.6626], ["O", 0.3077, 0.8837, 0.8213], ["O", 0.5434, 0.1288, 0.8394], ["O", 0.3104, 0.6132, 0.7928], ["O", 0.7935, 0.6576, 0.9617], ["O", 0.8285, 0.5558, 0.9043], ["O", 0.3584, 0.2052, 0.6479], ["O", 0.4678, 0.0465, 0.958], ["O", 0.5325, 0.3735, 0.6898], ["Ti", 0.3501, 0.3977, 0.6712], ["O", 0.4265, 0.1246, 0.9093], ["O", 0.6582, 0.8246, 0.9614], ["O", 0.3463, 0.7869, 0.9227], ["Ti", 0.4049, 0.788, 0.8855], ["O", 0.1675, 0.0328, 0.8157], ["O", 0.7742, 0.3404, 0.7446], ["O", 0.9919, 0.1515, 0.7375], ["O", 0.3762, 0.6509, 0.8542], ["Ti", 0.073, 0.0594, 0.9225], ["Ti", 0.3006, 0.9366, 0.9202], ["O", 0.7971, 0.4648, 0.6911], ["Ge", 0.6997, 0.6125, 0.8211], ["Ti", 0.2182, 0.9422, 0.8454], ["Ti", 0.6696, 0.4014, 0.7273], ["Ge", 0.9361, 0.4462, 0.6787], ["O", 0.0595, 0.1489, 0.8406], ["O", 0.3151, 0.8902, 0.8796], ["O", 0.7468, 0.6885, 0.6917], ["O", 0.5492, 0.8769, 0.6918], ["O", 0.2986, 0.1298, 0.8602], ["O", 0.374, 0.3741, 0.8633], ["Ti", 0.6684, 0.5327, 0.8906], ["Ti", 0.6909, 0.541, 0.6655], ["O", 0.1456, 0.943, 0.9142], ["O", 0.3231, 0.5168, 0.9045], ["O", 0.9053, 0.5441, 0.7869], ["O", 0.118, 0.7945, 0.6423], ["O", 0.9901, 0.9948, 0.6427], ["O", 0.3376, 0.7028, 0.7337], ["Ge", 0.4095, 0.2573, 0.8861], ["O", 0.5477, 0.8731, 0.8153], ["O", 0.7442, 0.2595, 0.8038], ["O", 0.1992, 0.3454, 0.9598], ["O", 0.4927, 0.0326, 0.6443], ["O", 0.8659, 0.4249, 0.8554], ["O", 0.8264, 0.1576, 0.8583], ["O", 0.5096, 0.3111, 0.7473], ["O", 0.4933, 0.5277, 0.9615], ["Ti", 0.0132, 0.1926, 0.7002], ["O", 0.688, 0.3324, 0.961], ["O", 0.8139, 0.9049, 0.8483], ["O", 0.6218, 0.7662, 0.7331], ["O", 0.8411, 0.1887, 0.9624], ["O", 0.003, 0.3462, 0.809], ["O", 0.5236, 0.5061, 0.6451], ["Ge", 0.2787, 0.4656, 0.8664], ["O", 0.0793, 0.465, 0.7584], ["Ti", 0.1513, 0.6243, 0.7346], ["Ti", 0.068, 0.0845, 0.7632], ["Ge", 0.8457, 0.3332, 0.9479], ["O", 0.5907, 0.3446, 0.8723], ["O", 0.4661, 0.0669, 0.7764], ["Ge", 0.8339, 0.981, 0.6541], ["O", 0.3155, 0.6912, 0.6452], ["O", 0.851, 0.7428, 0.8029], ["O", 0.0935, 0.5977, 0.6938], ["O", 0.2888, 0.8512, 0.6885], ["O", 0.9425, 0.0077, 0.7916], ["O", 0.8405, 0.1397, 0.6453], ["O", 0.2726, 0.6094, 0.9644], ["Ge", 0.9228, 0.4778, 0.8904], ["Ti", 0.7804, 0.9921, 0.8761], ["O", 0.2505, 0.4066, 0.8267], ["Ti", 0.1681, 0.6462, 0.9419], ["Ti", 0.792, 0.822, 0.7172], ["O", 0.4984, 0.3783, 0.9176], ["O", 0.6603, 0.3407, 0.6444], ["O", 0.2332, 0.3808, 0.6438], ["O", 0.4047, 0.5573, 0.6935]]}, "structure_after_r2scan": {"lattice_angstrom": [[9.567, 5.524, 0.0], [-9.567, 5.524, 0.0], [0.0, 0.0, 46.417]], "sites_fractional": [["Ga", 0.9989, 0.4979, 0.6042], ["Ga", 0.1622, 0.8296, 0.6045], ["Ga", 0.0034, 0.0031, 0.6034], ["Ga", 0.175, 0.3386, 0.6055], ["Ga", 0.3311, 0.6686, 0.6058], ["Ga", 0.3369, 0.1706, 0.6068], ["Ga", 0.505, 0.5031, 0.6048], ["Ga", 0.6685, 0.8317, 0.6032], ["Ga", 0.4999, 0.001, 0.6051], ["Ga", 0.6678, 0.3343, 0.6034], ["Ga", 0.8362, 0.6672, 0.6017], ["Ga", 0.8329, 0.1631, 0.6052], ["N", 0.1647, 0.6641, 0.5902], ["N", 0.3315, 0.0008, 0.5921], ["N", 0.173, 0.1711, 0.5915], ["N", 0.3395, 0.507, 0.5911], ["N", 0.5001, 0.8347, 0.5917], ["N", 0.5006, 0.3342, 0.5906], ["N", 0.668, 0.6661, 0.5896], ["N", 0.8345, 0.0002, 0.5894], ["N", 0.6677, 0.1665, 0.5911], ["N", 0.8349, 0.4972, 0.5896], ["N", 0.0011, 0.8358, 0.5898], ["N", 0.003, 0.3313, 0.5921], ["Ga", 0.1666, 0.6663, 0.5486], ["Ga", 0.3329, 0.0006, 0.5494], ["Ga", 0.1683, 0.1678, 0.5491], ["Ga", 0.3345, 0.5015, 0.5491], ["Ga", 0.4996, 0.8334, 0.5492], ["Ga", 0.4996, 0.3333, 0.5488], ["Ga", 0.6662, 0.6663, 0.5481], ["Ga", 0.8335, 0.0002, 0.5482], ["Ga", 0.667, 0.1664, 0.5489], ["Ga", 0.8337, 0.4991, 0.548], ["Ga", 0.0005, 0.8341, 0.5482], ["Ga", 0.0005, 0.3327, 0.5493], ["N", 0.0, 0.5, 0.5347], ["N", 0.1667, 0.8333, 0.5347], ["N", 0.0, 0.0, 0.5347], ["N", 0.1667, 0.3333, 0.5347], ["N", 0.3333, 0.6667, 0.5347], ["N", 0.3333, 0.1667, 0.5347], ["N", 0.5, 0.5, 0.5347], ["N", 0.6667, 0.8333, 0.5347], ["N", 0.5, 0.0, 0.5347], ["N", 0.6667, 0.3333, 0.5347], ["N", 0.8333, 0.6667, 0.5347], ["N", 0.8333, 0.1667, 0.5347], ["Ga", 0.0, 0.5, 0.4926], ["Ga", 0.1667, 0.8333, 0.4926], ["Ga", 0.0, 0.0, 0.4926], ["Ga", 0.1667, 0.3333, 0.4926], ["Ga", 0.3333, 0.6667, 0.4926], ["Ga", 0.3333, 0.1667, 0.4926], ["Ga", 0.5, 0.5, 0.4926], ["Ga", 0.6667, 0.8333, 0.4926], ["Ga", 0.5, 0.0, 0.4926], ["Ga", 0.6667, 0.3333, 0.4926], ["Ga", 0.8333, 0.6667, 0.4926], ["Ga", 0.8333, 0.1667, 0.4926], ["N", 0.1667, 0.6667, 0.4788], ["N", 0.3333, 1.0, 0.4788], ["N", 0.1667, 0.1667, 0.4788], ["N", 0.3333, 0.5, 0.4788], ["N", 0.5, 0.8333, 0.4788], ["N", 0.5, 0.3333, 0.4788], ["N", 0.6667, 0.6667, 0.4788], ["N", 0.8333, 1.0, 0.4788], ["N", 0.6667, 0.1667, 0.4788], ["N", 0.8333, 0.5, 0.4788], ["N", 0.0, 0.8333, 0.4788], ["N", 1.0, 0.3333, 0.4788], ["Ga", 0.1667, 0.6667, 0.4366], ["Ga", 0.3333, 1.0, 0.4366], ["Ga", 0.1667, 0.1667, 0.4366], ["Ga", 0.3333, 0.5, 0.4366], ["Ga", 0.5, 0.8333, 0.4366], ["Ga", 0.5, 0.3333, 0.4366], ["Ga", 0.6667, 0.6667, 0.4366], ["Ga", 0.8333, 1.0, 0.4366], ["Ga", 0.6667, 0.1667, 0.4366], ["Ga", 0.8333, 0.5, 0.4366], ["Ga", 0.0, 0.8333, 0.4366], ["Ga", 1.0, 0.3333, 0.4366], ["N", 0.0, 0.5, 0.4228], ["N", 0.1667, 0.8333, 0.4228], ["N", 0.0, 0.0, 0.4228], ["N", 0.1667, 0.3333, 0.4228], ["N", 0.3333, 0.6667, 0.4228], ["N", 0.3333, 0.1667, 0.4228], ["N", 0.5, 0.5, 0.4228], ["N", 0.6667, 0.8333, 0.4228], ["N", 0.5, 0.0, 0.4228], ["N", 0.6667, 0.3333, 0.4228], ["N", 0.8333, 0.6667, 0.4228], ["N", 0.8333, 0.1667, 0.4228], ["Ga", 0.0, 0.5, 0.3807], ["Ga", 0.1667, 0.8333, 0.3807], ["Ga", 0.0, 0.0, 0.3807], ["Ga", 0.1667, 0.3333, 0.3807], ["Ga", 0.3333, 0.6667, 0.3807], ["Ga", 0.3333, 0.1667, 0.3807], ["Ga", 0.5, 0.5, 0.3807], ["Ga", 0.6667, 0.8333, 0.3807], ["Ga", 0.5, 0.0, 0.3807], ["Ga", 0.6667, 0.3333, 0.3807], ["Ga", 0.8333, 0.6667, 0.3807], ["Ga", 0.8333, 0.1667, 0.3807], ["N", 0.1667, 0.6667, 0.3669], ["N", 0.3333, 1.0, 0.3669], ["N", 0.1667, 0.1667, 0.3669], ["N", 0.3333, 0.5, 0.3669], ["N", 0.5, 0.8333, 0.3669], ["N", 0.5, 0.3333, 0.3669], ["N", 0.6667, 0.6667, 0.3669], ["N", 0.8333, 1.0, 0.3669], ["N", 0.6667, 0.1667, 0.3669], ["N", 0.8333, 0.5, 0.3669], ["N", 0.0, 0.8333, 0.3669], ["N", 1.0, 0.3333, 0.3669], ["H", 0.3333, 1.0, 0.3449], ["H", 0.1667, 0.1667, 0.3449], ["H", 0.3333, 0.5, 0.3449], ["H", 0.5, 0.8333, 0.3449], ["H", 0.6667, 0.6667, 0.3449], ["H", 0.6667, 0.1667, 0.3449], ["H", 0.8333, 0.5, 0.3449], ["H", 0.0, 0.8333, 0.3449], ["H", 1.0, 0.3333, 0.3449], ["Ga", 0.0004, 0.4998, 0.0021], ["Ga", 0.1655, 0.8308, 0.9975], ["Ga", 0.0008, 0.0011, 0.9983], ["Ga", 0.1687, 0.335, 0.9995], ["Ga", 0.3313, 0.6632, 0.001], ["Ga", 0.3313, 0.1692, 0.0015], ["Ga", 0.4972, 0.5003, 0.0011], ["Ga", 0.6645, 0.8331, 0.9996], ["Ga", 0.4972, 0.0043, 0.9986], ["Ga", 0.6693, 0.3354, 0.0018], ["Ga", 0.8285, 0.6666, 0.9996], ["Ga", 0.8336, 0.1656, 0.0013], ["N", 0.1652, 0.6681, 0.0141], ["N", 0.3281, 0.9987, 0.0129], ["N", 0.1647, 0.167, 0.014], ["N", 0.3326, 0.4991, 0.0151], ["N", 0.4969, 0.8367, 0.0123], ["N", 0.5026, 0.3354, 0.0143], ["N", 0.6634, 0.6668, 0.0149], ["N", 0.8335, 0.9986, 0.0132], ["N", 0.665, 0.1659, 0.0142], ["N", 0.8341, 0.502, 0.0141], ["N", 0.0003, 0.8328, 0.012], ["N", 0.0024, 0.334, 0.0142], ["Ga", 0.1666, 0.6676, 0.056], ["Ga", 0.3322, 0.9991, 0.0554], ["Ga", 0.1659, 0.1667, 0.0558], ["Ga", 0.3331, 0.4995, 0.0564], ["Ga", 0.4999, 0.8342, 0.0553], ["Ga", 0.5006, 0.3342, 0.0563], ["Ga", 0.6662, 0.6667, 0.0561], ["Ga", 0.8337, 0.9994, 0.0555], ["Ga", 0.666, 0.166, 0.0561], ["Ga", 0.8334, 0.5008, 0.0562], ["Ga", 0.0006, 0.8335, 0.0548], ["Ga", 0.0011, 0.3335, 0.0561], ["N", 0.0, 0.5, 0.0697], ["N", 0.1667, 0.8333, 0.0697], ["N", 0.0, 0.0, 0.0697], ["N", 0.1667, 0.3333, 0.0697], ["N", 0.3333, 0.6667, 0.0697], ["N", 0.3333, 0.1667, 0.0697], ["N", 0.5, 0.5, 0.0697], ["N", 0.6667, 0.8333, 0.0697], ["N", 0.5, 0.0, 0.0697], ["N", 0.6667, 0.3333, 0.0697], ["N", 0.8333, 0.6667, 0.0697], ["N", 0.8333, 0.1667, 0.0697], ["Ga", 0.0, 0.5, 0.1119], ["Ga", 0.1667, 0.8333, 0.1119], ["Ga", 0.0, 0.0, 0.1119], ["Ga", 0.1667, 0.3333, 0.1119], ["Ga", 0.3333, 0.6667, 0.1119], ["Ga", 0.3333, 0.1667, 0.1119], ["Ga", 0.5, 0.5, 0.1119], ["Ga", 0.6667, 0.8333, 0.1119], ["Ga", 0.5, 0.0, 0.1119], ["Ga", 0.6667, 0.3333, 0.1119], ["Ga", 0.8333, 0.6667, 0.1119], ["Ga", 0.8333, 0.1667, 0.1119], ["N", 0.1667, 0.6667, 0.1257], ["N", 0.3333, 1.0, 0.1257], ["N", 0.1667, 0.1667, 0.1257], ["N", 0.3333, 0.5, 0.1257], ["N", 0.5, 0.8333, 0.1257], ["N", 0.5, 0.3333, 0.1257], ["N", 0.6667, 0.6667, 0.1257], ["N", 0.8333, 1.0, 0.1257], ["N", 0.6667, 0.1667, 0.1257], ["N", 0.8333, 0.5, 0.1257], ["N", 0.0, 0.8333, 0.1257], ["N", 1.0, 0.3333, 0.1257], ["Ga", 0.1667, 0.6667, 0.1679], ["Ga", 0.3333, 1.0, 0.1679], ["Ga", 0.1667, 0.1667, 0.1679], ["Ga", 0.3333, 0.5, 0.1679], ["Ga", 0.5, 0.8333, 0.1679], ["Ga", 0.5, 0.3333, 0.1679], ["Ga", 0.6667, 0.6667, 0.1679], ["Ga", 0.8333, 1.0, 0.1679], ["Ga", 0.6667, 0.1667, 0.1679], ["Ga", 0.8333, 0.5, 0.1679], ["Ga", 0.0, 0.8333, 0.1679], ["Ga", 1.0, 0.3333, 0.1679], ["N", 0.0, 0.5, 0.1816], ["N", 0.1667, 0.8333, 0.1816], ["N", 0.0, 0.0, 0.1816], ["N", 0.1667, 0.3333, 0.1816], ["N", 0.3333, 0.6667, 0.1816], ["N", 0.3333, 0.1667, 0.1816], ["N", 0.5, 0.5, 0.1816], ["N", 0.6667, 0.8333, 0.1816], ["N", 0.5, 0.0, 0.1816], ["N", 0.6667, 0.3333, 0.1816], ["N", 0.8333, 0.6667, 0.1816], ["N", 0.8333, 0.1667, 0.1816], ["Ga", 0.0, 0.5, 0.2238], ["Ga", 0.1667, 0.8333, 0.2238], ["Ga", 0.0, 0.0, 0.2238], ["Ga", 0.1667, 0.3333, 0.2238], ["Ga", 0.3333, 0.6667, 0.2238], ["Ga", 0.3333, 0.1667, 0.2238], ["Ga", 0.5, 0.5, 0.2238], ["Ga", 0.6667, 0.8333, 0.2238], ["Ga", 0.5, 0.0, 0.2238], ["Ga", 0.6667, 0.3333, 0.2238], ["Ga", 0.8333, 0.6667, 0.2238], ["Ga", 0.8333, 0.1667, 0.2238], ["N", 0.1667, 0.6667, 0.2376], ["N", 0.3333, 1.0, 0.2376], ["N", 0.1667, 0.1667, 0.2376], ["N", 0.3333, 0.5, 0.2376], ["N", 0.5, 0.8333, 0.2376], ["N", 0.5, 0.3333, 0.2376], ["N", 0.6667, 0.6667, 0.2376], ["N", 0.8333, 1.0, 0.2376], ["N", 0.6667, 0.1667, 0.2376], ["N", 0.8333, 0.5, 0.2376], ["N", 0.0, 0.8333, 0.2376], ["N", 1.0, 0.3333, 0.2376], ["H", 0.3333, 1.0, 0.2596], ["H", 0.1667, 0.1667, 0.2596], ["H", 0.3333, 0.5, 0.2596], ["H", 0.5, 0.8333, 0.2596], ["H", 0.6667, 0.6667, 0.2596], ["H", 0.6667, 0.1667, 0.2596], ["H", 0.8333, 0.5, 0.2596], ["H", 0.0, 0.8333, 0.2596], ["H", 1.0, 0.3333, 0.2596], ["O", 0.365, 0.2121, 0.9624], ["O", 0.5754, 0.8911, 0.8832], ["O", 0.6658, 0.4263, 0.8151], ["Ti", 0.2605, 0.2195, 0.8257], ["Ge", 0.9895, 0.2501, 0.8424], ["Ti", 0.4991, 0.2029, 0.9437], ["O", 0.082, 0.71, 0.7494], ["O", 0.3969, 0.2394, 0.8021], ["Ti", 0.9085, 0.6789, 0.7646], ["O", 0.5284, 0.1275, 0.6944], ["O", 0.092, 0.372, 0.8694], ["O", 0.0894, 0.5809, 0.9037], ["Ge", 0.467, 0.9586, 0.6795], ["Ge", 0.3999, 0.162, 0.7685], ["O", 0.0295, 0.8265, 0.8477], ["O", 0.207, 0.2563, 0.6944], ["O", 0.7604, 0.5653, 0.7435], ["Ti", 0.1777, 0.4091, 0.7894], ["O", 0.9334, 0.8499, 0.7445], ["O", 0.1755, 0.7997, 0.9566], ["O", 0.6394, 0.6485, 0.9109], ["O", 0.8986, 0.0129, 0.9021], ["O", 0.9643, 0.3064, 0.6935], ["O", 0.2329, 0.0682, 0.7538], ["Ti", 0.693, 0.3008, 0.8352], ["O", 0.0108, 0.4981, 0.6444], ["O", 0.8456, 0.3116, 0.9108], ["Ge", 0.6521, 0.6638, 0.9478], ["Ge", 0.5161, 0.2256, 0.665], ["Ge", 0.4789, 0.7123, 0.7104], ["O", 0.6911, 0.8309, 0.6424], ["O", 0.822, 0.6302, 0.6399], ["O", 0.1788, 0.2474, 0.7828], ["Ti", 0.3229, 0.3765, 0.9335], ["O", 0.9862, 0.4888, 0.9609], ["O", 0.2138, 0.2072, 0.913], ["Ti", 0.9572, 0.9244, 0.8244], ["Ti", 0.8807, 0.3654, 0.777], ["Ge", 0.4486, 0.6748, 0.8159], ["O", 0.869, 0.9881, 0.6924], ["O", 0.7011, 0.6137, 0.8573], ["O", 0.0241, 0.0152, 0.9591], ["Ti", 0.4843, 0.984, 0.8094], ["O", 0.5471, 0.597, 0.8083], ["Ge", 0.1941, 0.7161, 0.663], ["O", 0.3012, 0.8672, 0.8182], ["O", 0.5425, 0.1126, 0.8371], ["O", 0.309, 0.5995, 0.7924], ["O", 0.7931, 0.6512, 0.9612], ["O", 0.8249, 0.5425, 0.9029], ["O", 0.3645, 0.2071, 0.6475], ["O", 0.4847, 0.0496, 0.96], ["O", 0.5406, 0.3689, 0.6895], ["Ti", 0.3566, 0.3929, 0.6702], ["O", 0.4124, 0.102, 0.9088], ["O", 0.6508, 0.8106, 0.9607], ["O", 0.3397, 0.779, 0.9203], ["Ti", 0.3964, 0.775, 0.8835], ["O", 0.1596, 0.0179, 0.8128], ["O", 0.7811, 0.3267, 0.7428], ["O", 0.0043, 0.1431, 0.7378], ["O", 0.374, 0.6335, 0.8542], ["Ti", 0.0546, 0.0413, 0.9218], ["Ti", 0.2744, 0.9146, 0.9148], ["O", 0.8033, 0.4543, 0.6905], ["Ge", 0.6956, 0.5939, 0.8201], ["Ti", 0.2104, 0.9269, 0.8417], ["Ti", 0.6739, 0.3879, 0.7264], ["Ge", 0.945, 0.4393, 0.6785], ["O", 0.0554, 0.1336, 0.8397], ["O", 0.2982, 0.8705, 0.8763], ["O", 0.7558, 0.6848, 0.6915], ["O", 0.5527, 0.8704, 0.6903], ["O", 0.2955, 0.1119, 0.8583], ["O", 0.3696, 0.3526, 0.8622], ["Ti", 0.6632, 0.5182, 0.8901], ["Ti", 0.6968, 0.536, 0.6652], ["O", 0.1197, 0.9206, 0.9106], ["O", 0.3182, 0.4932, 0.9045], ["O", 0.9096, 0.5305, 0.7858], ["O", 0.1215, 0.7942, 0.6428], ["O", 0.9969, 0.0177, 0.6425], ["O", 0.3426, 0.6958, 0.733], ["Ge", 0.4179, 0.2398, 0.8829], ["O", 0.5445, 0.8548, 0.8152], ["O", 0.7486, 0.2475, 0.8022], ["O", 0.1971, 0.3411, 0.9605], ["O", 0.491, 0.0327, 0.6445], ["O", 0.8701, 0.4143, 0.8544], ["O", 0.8203, 0.1458, 0.8561], ["O", 0.5152, 0.3002, 0.7469], ["O", 0.4924, 0.5109, 0.9607], ["Ti", 0.0275, 0.1853, 0.7003], ["O", 0.6858, 0.3293, 0.9598], ["O", 0.8045, 0.8899, 0.8471], ["O", 0.6282, 0.7613, 0.7318], ["O", 0.8386, 0.1839, 0.9623], ["O", 0.005, 0.3344, 0.8085], ["O", 0.5299, 0.5038, 0.6449], ["Ge", 0.2769, 0.447, 0.8667], ["O", 0.0839, 0.4511, 0.7577], ["Ti", 0.1561, 0.6149, 0.7349], ["Ti", 0.07, 0.067, 0.7636], ["Ge", 0.8431, 0.3278, 0.9475], ["O", 0.5955, 0.3275, 0.8708], ["O", 0.4698, 0.0532, 0.7748], ["Ge", 0.8328, 0.9843, 0.6542], ["O", 0.3184, 0.691, 0.6451], ["O", 0.8447, 0.7253, 0.8017], ["O", 0.099, 0.5921, 0.6941], ["O", 0.2932, 0.8491, 0.6889], ["O", 0.9329, 0.9911, 0.7906], ["O", 0.8184, 0.1309, 0.6446], ["O", 0.2779, 0.6109, 0.9636], ["Ge", 0.9227, 0.4673, 0.8896], ["Ti", 0.7704, 0.98, 0.8742], ["O", 0.2507, 0.3939, 0.8266], ["Ti", 0.1665, 0.639, 0.9416], ["Ti", 0.7997, 0.8187, 0.7166], ["O", 0.4894, 0.357, 0.9149], ["O", 0.6634, 0.3386, 0.6436], ["O", 0.2375, 0.3764, 0.6435], ["O", 0.4106, 0.5524, 0.6928]]}, "definitions": "The barrier for holes is the channel's valence edge less the insulator's, and that for electrons is the insulator's conduction edge less the channel's. By our own rule, the glass's valence edge passes over one filled level for every 20 anions, which in oxides usually puts it 0.2 to 0.7 eV under the highest, and with nitrogen can put it further. Its conduction edge passes over up to as many empty levels that are spread over fewer than ten atoms.", "run_times": ["r²SCAN and HSE06 on the channel's crystal (4 atoms): 11 s on 16 vCPUs (Intel Xeon).", "melt, quench and vibrations of the glass with PET-MAD, 6 runs (105 atoms): 1,888 to 2,292 s each on 4 vCPUs (AMD EPYC).", "r²SCAN relaxation of the glass in the DFT code, 6 runs (105 atoms): 163 to 594 s each on 16 vCPUs (AMD EPYC, Intel Xeon).", "levels of the glass in the DFT code, once with HSE06 and twice with dielectric-dependent PBE0, 6 runs (105 atoms): 386 to 1,176 s each on 16 vCPUs (AMD EPYC, Intel Xeon).", "melt and quench of the insulator on the channel with PET-MAD, 10 runs (291 atoms): 1,417 to 1,939 s each on 16 vCPUs (AMD EPYC).", "r²SCAN relaxation of the stack in the DFT code, 10 runs (381 atoms): 364 to 1,526 s each on 16 vCPUs (AMD EPYC, Intel Xeon)."]}